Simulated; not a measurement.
{"formula": "MgPtF6", "space_group": "R-3", "property": "Seebeck coefficient against doping and temperature", "of": {"carriers": "holes"}, "method": {"name": "Boltzmann equation at a constant relaxation time, on r²SCAN's bands with spin–orbit coupling", "program": "The DFT code and BoltzTraP2 26.3.1", "known_error": "In our only tests with gaps over 1 eV in r²SCAN, on three oxides and TiCoSb, whose gaps reach 2.2 eV, it fell short of all 14 measured coefficients, typically by a third."}, "notes": ["BoltzTraP2 interpolated the bands from 83 k-points that symmetry leaves distinct, and misses further points near the edges by about 1 meV.", "Each mass is that of one parabolic band with as many holes and the same conductivity or Seebeck coefficient.", "The values without an axis are for grains of all orientations side by side.", "While one sign of carrier conducts, the coefficient depends on how the relaxation time changes with energy, and not on its length. The second set of values has scattering in proportion to the density of states, which in doped crystals missed measurements by more, nearly always falling short, and sometimes had the wrong sign.", "Doping only moves the Fermi level in the static crystal's bands, which is crude at 10²¹ per cm³. Phonon drag and polarons are left out, and whether the crystal can be so doped or so heated isn't calculated.", "The remaining notes are on the crystal's structure and ground state.", "In our tests on compounds of Rh, Ir, Pd, Pt or Au with oxygen or a halogen, the gap in r²SCAN was typically 30 to 50% narrower than HSE06's, which may itself be too wide.", "With spin–orbit coupling a gap in r²SCAN is usually too narrow, so it needn't be nearer the real one than the gap without."], "caution": "Some of these results are doubtful; see the notes after them.", "structure": {"cell": {"a": 4.985, "c": 13.666}, "sites": [["Mg", "3a", 0, 0, 0], ["Pt", "3b", 0, 0, 0.5], ["F", "18f", 0.0056, 0.3627, 0.2494]], "relaxed_in": "r²SCAN", "starting_structure": "a calculated one, made by putting other elements into a structure from the Materials Project or the Crystallography Open Database and relaxing it with the learned potential PET-OMat"}, "values": {"net_doping_per_cm3": [1e+18, 1e+19, 1e+20, 1e+21], "seebeck_coefficient_microvolt_per_K": {"300 K": [846, 648, 449, 248], "600 K": [858, 660, 461, 259], "900 K": [860, 662, 463, 261]}, "seebeck_coefficient_with_scattering_by_density_of_states_microvolt_per_K": {"300 K": [847, 648, 450, 251], "600 K": [873, 675, 476, 276], "900 K": [876, 678, 479, 278]}, "seebeck_coefficient_by_axis_microvolt_per_K": {"a": {"300 K": [849, 650, 452, 250], "600 K": [858, 660, 461, 260], "900 K": [860, 662, 464, 262]}, "c": {"300 K": [845, 646, 448, 247], "600 K": [858, 660, 461, 259], "900 K": [860, 662, 463, 261]}}, "conductivity_over_relaxation_time_1e18_per_ohm_m_s": {"300 K": [0.0012, 0.012, 0.12, 1.2], "600 K": [0.00076, 0.0076, 0.076, 0.73], "900 K": [0.00054, 0.0054, 0.054, 0.52]}, "conductivity_over_relaxation_time_by_axis_1e18_per_ohm_m_s": {"a": {"300 K": [0.00057, 0.0057, 0.057, 0.55], "600 K": [0.00036, 0.0036, 0.036, 0.35], "900 K": [0.00026, 0.0026, 0.026, 0.25]}, "c": {"300 K": [0.0025, 0.025, 0.25, 2.4], "600 K": [0.0016, 0.016, 0.15, 1.5], "900 K": [0.0011, 0.011, 0.11, 1.1]}}, "fermi_level_below_the_valence_band_top_eV": {"300 K": [-0.22, -0.16, -0.1, -0.03], "600 K": [-0.46, -0.34, -0.22, -0.1], "900 K": [-0.72, -0.54, -0.36, -0.18]}, "conductivity_mass_in_electron_masses": {"300 K": [23, 23, 23, 24], "600 K": [37, 37, 37, 39], "900 K": [52, 52, 52, 54]}, "seebeck_mass_in_electron_masses": {"300 K": [15, 15, 15, 14], "600 K": [8.4, 8.4, 8.4, 7.9], "900 K": [5.7, 5.7, 5.7, 5.3]}, "highest_power_factor_over_relaxation_time_1e10_W_per_m_K2_s": {"300 K": 7.2, "600 K": 4.9, "900 K": 3.6}, "doping_at_that_power_factor_per_cm3": {"300 K": 1e+21, "600 K": 1e+21, "900 K": 1e+21}, "seebeck_coefficient_at_that_power_factor_microvolt_per_K": {"300 K": 248, "600 K": 259, "900 K": 261}, "gap_of_these_bands_eV": 2.89}, "ground_state": {"method": "r²SCAN", "program": "dft", "energy_above_hull_meV_per_atom": 0, "magnetic_order": "none"}, "notes_on_the_results": {"notes": ["The holes are so heavy that they may hop rather than move in bands, which the calculation assumes.", "The bands have a gap of 2.89 eV, against a gap of 3.03 eV without spin–orbit coupling.", "Within 0.3 eV of their top, the valence bands have maxima at the zone-boundary point k = (0, 0, 1.5) (one valley). Here k is in the reciprocal axes of the conventional cell. Valleys with a barrier of under 15 meV between them count as one.", "The highest power factor is sought among the dopings of 10¹⁷ to 10²¹ per cm³ that give the coefficient the carriers' own sign, and leave the Fermi level within 0.5 eV of the gap. At 300, 600 and 900 K it is still rising at one of those limits."]}, "run_times": {"this_property": ["r²SCAN+SOC single point with band energies, 2 runs (8 atoms, 98 k-points): 7 s (bands at 74 k-points) and 7 s (bands at 49 k-points) on 16 vCPUs (AMD EPYC).", "BoltzTraP2, band interpolation and Boltzmann transport (8 atoms, 5 bands, 83 irreducible k-points): 6 s on 4 vCPUs (AMD EPYC).", "BoltzTraP2, band interpolation and search for valleys (8 atoms, 5 bands, 83 irreducible k-points): 2 s on 4 vCPUs (AMD EPYC).", "Together these used 4.3 vCPU-minutes."]}}